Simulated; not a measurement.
{"formula": "TaMn2Pt", "space_group": "P4/mmm", "property": "plasma frequency and Fermi velocity", "method": {"name": "r²SCAN", "program": "The DFT code and BoltzTraP2 26.3.1", "known_error": "In our tests on 28 metals, its plasma frequencies missed the measured ones by 13% in the median and were mostly too high, most of all in the magnets Fe and FeSn, at 1.7 and 2.6 times the measured."}, "notes": ["BoltzTraP2 interpolated the bands from 315 irreducible k-points. The sums over the Fermi surface are at 300 K, without spin–orbit coupling. The plasma frequency is Drude's, unscreened. All electrons are taken to have one mean free path λ, which isn't calculated. Correlations that make electrons heavier are left out.", "These are the figures of the magnetic order that is given, and can change much with that order.", "The remaining notes are on the crystal's structure and ground state.", "The magnetic orders were compared without spin–orbit coupling, which is strong on Ta, and can change which is lowest.", "r²SCAN can give a metal moments that are too large, or that the real one lacks, and can choose the wrong order.", "r²SCAN's large moments on Mn made several metals' volumes over 5% too large in our tests."], "values": {"plasma_frequency_eV": 3.86, "rms_fermi_velocity_1e5_m_per_s": 4.22, "resistivity_times_mean_free_path_1e-16_ohm_m2": 17.0, "lowest_plasma_frequency_eV": 3.61, "highest_plasma_frequency_eV": 4.31, "resistivity_times_mean_free_path_along_best_axis_1e-16_ohm_m2": 13.8, "resistivity_times_mean_free_path_along_worst_axis_1e-16_ohm_m2": 19.3, "spin_polarisation_of_current_percent": -54}, "structure": {"cell": {"a": 4.058, "c": 3.565}, "sites": [["Ta", "1a", 0, 0, 0], ["Mn", "2e", 0, 0.5, 0.5], ["Pt", "1c", 0.5, 0.5, 0]], "relaxed_in": "r²SCAN", "starting_structure": "a calculated one from the Alexandria database"}, "ground_state": {"method": "r²SCAN", "program": "dft", "energy_above_hull_meV_per_atom": 98, "magnetic_order": "ferrimagnetic"}, "notes_on_the_results": {"notes": ["The plasma frequency is 3.61 eV in the ab plane and 4.31 along c, with a root mean square of 3.86.", "The resistivity times λ is 19.3 × 10⁻¹⁶ Ω m² in the ab plane and 13.8 along c, with a harmonic mean of 17.0.", "The mean plasma frequency is 1.84 eV for the majority spin and 3.39 eV for the minority spin, which add in squares. In these sums the two spins have 0.06 and 0.41 states per eV and atom, with root-mean-square velocities of 5.75 and 3.96 × 10⁵ m/s. With one relaxation time, the current's spin polarisation is 54%, in favour of the minority spin."]}, "run_times": {"this_property": ["r²SCAN single point with band energies (4 atoms, 3,328 k-points, bands at 125 k-points, spin-polarised): 35 s on 4 vCPUs (Intel Xeon).", "r²SCAN single point with band energies, 2 runs (4 atoms, 3,328 k-points, spin-polarised): 9 s (bands at 320 k-points) and 31 s (bands at 315 k-points) on 16 vCPUs.", "BoltzTraP2, band interpolation and Boltzmann transport, 2 runs (4 atoms, 10 bands): 15 s (125 irreducible k-points) and 15 s (315 irreducible k-points) on 4 vCPUs (Intel Xeon).", "Together these used 15 vCPU-minutes."]}}